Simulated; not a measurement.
{"material": "amorphous Al₆₆Ta₂₀Hf₁₄ oxide", "family": "amorphous high-κ oxides", "design": {"base": "Al", "second": "Hf", "second_percent": 14, "third": "Ta", "third_percent": 20, "fourth": null, "fourth_percent": 0, "nitrogen": 0}, "nominal_atomic_percent": {"Al": 23.83, "Hf": 5.05, "O": 63.9, "Ta": 7.22}, "method": "One cell of this glass, which learned potentials quenched from the melt and DFT then relaxed. One cell's values scatter about the glass's. Springs kept the hot anions from pairing. So fast a quench leaves more disorder than a real glass has, and the composition may really crystallise or unmix. VASP then calculated the cells in r²SCAN+rVV10 at one k-point, without spin. A cell counts as relaxed if no force is over 0.15 eV/Å. A learned potential proposes how the ions follow a strain or a field, and directions in which it slides are pinned. That can leave one cell's modulus a fifth too high. The moduli are Voigt's averages, an upper bound. Neighbours are counted within 1.32 times the cation's usual distance to its three nearest anions, and their means are over the cations. The mean bond length averages each kind of bond's median. The formation energy is from the elements' crystals and molecules, whose runs had their own cutoff and k-meshes, with no correction. The electrons' responses are plain r²SCAN's. The spectrum is of independent electrons on a finer mesh, with the empty bands raised by HSE06's shift. Tauc's line is fitted where α is 30,000 to 200,000 per cm, and no gap is given where it ends well below the cells' lowest transitions. The index is at 633 nm, from ε∞ in a finite field, with that spectrum's dispersion.", "check_against_measurements": {"summary": "Against measurements on dense films and bulk glasses of oxides and oxynitrides, this method's mean error, and its root-mean-square error in a change, were: density 1% low and 5% (45 cases); Young's modulus 18% low and 21% (29 cases); index 1% high and 3% (34 cases); dielectric constant κ 3% low and 37% (76 cases); Tauc gap 13% low and 23% (31 cases, and 1 with no value). Over amorphous materials of all sorts, they were 1% high and 2% for 50 bond lengths, and 1% high and 13% for 53 coordination numbers. No formation energy or thermal conductivity was compared.", "properties": {"density": {"bar": "met", "least_change_taken_as_resolved": "12%"}, "Young's modulus": {"bar": "missed, with an error in a change of 21% (23% among films), against a bar of 11% and 64% for predicting no change", "least_change_taken_as_resolved": "26%"}, "refractive index": {"bar": "missed, with an error in a change of 4.1% among films, against a bar of 3.5% and 19% for predicting no change", "least_change_taken_as_resolved": "7%"}, "dielectric constant κ": {"bar": "missed, with an error in a change of 37% (45% among films), against a bar of 15% and 90% for predicting no change", "least_change_taken_as_resolved": "57%"}, "Tauc gap": {"bar": "missed, with an error in a change of 23%, against a bar of 9% and 39% for predicting no change", "least_change_taken_as_resolved": "26%"}, "mean bond length": {"bar": "missed, with an error in a change of 2.7% among films, against a bar of 2% and 22% for predicting no change", "least_change_taken_as_resolved": "4%"}, "mean coordination number": {"bar": "missed, with an error in a change of 13% (15% among films), against a bar of 10% and 69% for predicting no change", "least_change_taken_as_resolved": "17%"}}}, "atoms_in_the_cell": {"Al": 23, "Hf": 5, "O": 62, "Ta": 7}, "density_g_per_cm3": 5.4, "youngs_modulus_gpa": 126.526, "mean_coordination": 4.943, "mean_bond_length_angstrom": 1.884, "formation_energy_ev_per_atom": -3.231, "static_dielectric_constant": 11.108, "refractive_index": 1.837, "tauc_gap_ev": 5.242, "bulk_modulus_gpa": 101.259, "shear_modulus_gpa": 48.975, "electronic_dielectric_constant": 3.291, "hse06_gap_between_levels_at_gamma_ev": 5.07, "failures": [], "structure_from_the_learned_potential": {"cubic_cell_side_angstrom": 10.518, "positions_angstrom": {"Al": [[10.065, 5.177, 3.348], [8.82, 2.105, 3.463], [7.744, 9.354, 0.995], [1.866, 8.358, 2.183], [0.543, 5.755, 7.928], [2.13, 9.536, 7.074], [9.847, 6.257, 0.169], [5.327, 7.836, 0.086], [3.779, 3.937, 5.514], [7.115, 1.108, 7.245], [6.452, 3.279, 5.617], [10.359, 9.167, 0.396], [2.62, 6.077, 3.392], [9.669, 9.951, 3.299], [4.843, 4.612, 8.473], [0.713, 7.606, 5.264], [2.474, 6.688, 10.429], [5.974, 3.281, 2.856], [4.171, 4.23, 0.616], [6.534, 6.725, 8.583], [5.284, 0.013, 5.166], [2.491, 1.249, 4.704], [5.12, 9.658, 8.164]], "Hf": [[5.987, 1.634, 10.374], [4.894, 0.051, 2.212], [2.679, 9.931, 10.27], [4.21, 7.243, 5.973], [9.739, 1.51, 0.097]], "O": [[7.229, 6.334, 2.757], [3.61, 5.35, 9.85], [7.637, 2.785, 7.076], [6.034, 8.55, 1.504], [0.356, 3.018, 0.831], [1.623, 1.532, 3.22], [9.333, 1.13, 2.062], [1.781, 4.597, 7.538], [10.192, 2.811, 8.825], [4.986, 3.314, 9.831], [5.064, 3.585, 4.374], [6.026, 8.461, 9.086], [8.279, 9.009, 2.681], [9.466, 5.62, 1.782], [3.676, 8.002, 10.192], [1.802, 7.589, 3.831], [5.433, 4.741, 1.763], [4.015, 0.607, 4.116], [7.286, 2.729, 4.024], [0.493, 9.69, 7.681], [2.498, 2.744, 5.678], [3.108, 9.593, 1.848], [2.911, 3.644, 1.648], [6.124, 9.888, 3.772], [3.345, 9.749, 8.316], [5.153, 2.039, 1.88], [10.259, 9.07, 4.92], [1.84, 0.047, 5.725], [0.04, 1.838, 6.416], [7.498, 3.488, 1.637], [4.971, 6.423, 7.64], [6.765, 0.317, 1.142], [7.412, 4.964, 5.681], [6.021, 0.63, 8.535], [9.116, 7.826, 0.303], [2.329, 1.762, 8.558], [4.403, 0.332, 0.096], [6.317, 6.378, 10.411], [7.904, 2.278, 9.759], [0.836, 0.223, 10.465], [2.384, 7.936, 6.343], [9.521, 4.886, 7.475], [8.631, 5.083, 10.096], [4.853, 3.828, 6.887], [8.929, 10.165, 10.454], [3.342, 5.6, 4.977], [0.044, 7.0, 6.821], [7.646, 7.732, 5.153], [9.92, 6.327, 4.615], [9.973, 3.433, 3.475], [0.308, 9.243, 2.188], [5.007, 7.509, 4.162], [1.314, 4.923, 3.253], [0.798, 6.066, 9.681], [9.268, 0.712, 4.481], [5.041, 9.247, 6.399], [6.702, 4.813, 8.511], [6.005, 1.364, 5.93], [8.4, 10.501, 7.069], [1.387, 8.251, 0.242], [7.956, 7.103, 7.701], [2.681, 6.663, 1.723]], "Ta": [[8.582, 6.304, 6.151], [8.356, 3.789, 8.564], [10.067, 0.023, 6.26], [1.259, 2.754, 7.57], [7.369, 5.271, 1.21], [1.283, 3.136, 2.382], [6.768, 8.002, 3.567]]}}, "structure_relaxed_by_dft": {"cubic_cell_side_angstrom": 10.507, "positions_angstrom": {"Al": [[10.061, 5.176, 3.348], [8.807, 2.102, 3.465], [7.749, 9.32, 0.977], [1.854, 8.346, 2.181], [0.551, 5.744, 7.917], [2.122, 9.539, 7.081], [9.836, 6.259, 0.174], [5.314, 7.824, 0.091], [3.772, 3.942, 5.51], [7.102, 1.119, 7.249], [6.438, 3.28, 5.608], [10.351, 9.17, 0.382], [2.627, 6.069, 3.391], [9.661, 9.954, 3.29], [4.841, 4.6, 8.464], [0.721, 7.607, 5.261], [2.47, 6.679, 10.414], [5.957, 3.272, 2.852], [4.155, 4.22, 0.612], [6.536, 6.715, 8.573], [5.285, 0.016, 5.163], [2.486, 1.241, 4.686], [5.119, 9.652, 8.165]], "Hf": [[5.998, 1.631, 10.391], [4.89, 0.032, 2.212], [2.684, 9.922, 10.264], [4.207, 7.256, 5.966], [9.742, 1.518, 0.089]], "O": [[7.232, 6.305, 2.764], [3.604, 5.345, 9.833], [7.623, 2.793, 7.066], [6.019, 8.528, 1.515], [0.333, 3.05, 0.828], [1.6, 1.507, 3.211], [9.342, 1.127, 2.069], [1.794, 4.592, 7.529], [10.192, 2.801, 8.815], [4.988, 3.311, 9.827], [5.046, 3.586, 4.364], [6.023, 8.451, 9.085], [8.271, 8.998, 2.678], [9.461, 5.608, 1.778], [3.67, 7.99, 10.165], [1.802, 7.579, 3.825], [5.416, 4.736, 1.76], [4.009, 0.59, 4.111], [7.277, 2.744, 4.015], [0.485, 9.675, 7.687], [2.491, 2.742, 5.653], [3.104, 9.567, 1.847], [2.902, 3.621, 1.643], [6.128, 9.877, 3.778], [3.347, 9.742, 8.309], [5.143, 2.023, 1.879], [10.248, 9.062, 4.909], [1.828, 0.06, 5.73], [0.013, 1.852, 6.404], [7.461, 3.453, 1.593], [4.977, 6.422, 7.62], [6.768, 0.298, 1.151], [7.404, 4.964, 5.679], [6.008, 0.639, 8.536], [9.088, 7.827, 0.314], [2.326, 1.74, 8.529], [4.411, 0.323, 0.103], [6.309, 6.37, 10.404], [7.905, 2.27, 9.731], [0.843, 0.235, 10.461], [2.375, 7.946, 6.329], [9.528, 4.868, 7.454], [8.626, 5.082, 10.083], [4.852, 3.818, 6.876], [8.921, 10.166, 10.433], [3.336, 5.605, 4.985], [0.051, 6.992, 6.817], [7.636, 7.737, 5.159], [9.917, 6.331, 4.609], [9.957, 3.433, 3.481], [0.303, 9.229, 2.178], [4.993, 7.504, 4.149], [1.321, 4.915, 3.257], [0.796, 6.06, 9.671], [9.238, 0.71, 4.486], [5.044, 9.234, 6.397], [6.693, 4.812, 8.51], [5.999, 1.373, 5.924], [8.378, 10.489, 7.077], [1.38, 8.242, 0.232], [7.97, 7.097, 7.709], [2.673, 6.652, 1.717]], "Ta": [[8.581, 6.307, 6.141], [8.356, 3.786, 8.549], [10.043, 0.021, 6.255], [1.267, 2.747, 7.538], [7.351, 5.256, 1.201], [1.264, 3.126, 2.388], [6.767, 7.993, 3.554]]}}, "run_times": ["melt and quench on the learned potential PET-MAD-S 1.6 (with VASP's single points, to correct its pressure), 6 runs (97 to 102 atoms): 5,103 to 6,794 s each on 4 vCPUs (AMD EPYC).", "r²SCAN+rVV10 relaxation in VASP, 6 runs (97 to 102 atoms): 231 to 452 s each on 16 vCPUs (AMD EPYC, Intel Xeon).", "r²SCAN response to a field in VASP, 4 runs (97 atoms): 616 to 2,005 s each on 16 vCPUs (AMD EPYC, Intel Xeon).", "r²SCAN+rVV10 force constants in VASP, 4 runs (97 atoms): 525 to 729 s each on 16 vCPUs (AMD EPYC, Intel Xeon).", "r²SCAN+rVV10 elastic constants in VASP, 6 runs (97 to 102 atoms): 781 to 1,118 s each on 16 vCPUs (AMD EPYC, Intel Xeon).", "HSE06 levels in VASP, 4 runs (97 atoms): 99 to 174 s each on 16 vCPUs (AMD EPYC, Intel Xeon).", "r²SCAN optical spectrum in VASP, 4 runs (97 atoms): 490 to 691 s each on 16 vCPUs (AMD EPYC)."]}